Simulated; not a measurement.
{"formula": "Er2MoO6", "space_group": "C2/c", "property": "refractive index and optical absorption", "method": {"name": "r²SCAN by independent particles, moved to HSE06's gap, without excitons, local fields, phonons or spin–orbit coupling", "program": "our DFT code", "known_error": "We have no test with 4f electrons held in the core, and in our tests on 54 other crystals with direct gaps over 1.2 eV, it missed the refractive index measured below the gap by 3% on average."}, "notes": ["The 4f electrons of Er are held in the core, so every transition from or to them is missing, and the real crystal can absorb light below these onsets.", "The onsets share the error of HSE06's gap. In our tests on 25 oxides of early transition metals to which it gave 2 to 4 eV, HSE06 missed the measured gap, mostly an edge of absorption, by 0.4 eV on average, and was usually too wide.", "Coordinates of k are in the reciprocal axes of the conventional cell.", "The remaining notes are on the crystal's structure and ground state.", "Er is calculated as trivalent, with its 4f electrons held in the core, so their moment and levels are left out. Its PAW file is pslibrary's, regenerated with an added f projector that was set by agreement with VASP.", "The gap in r²SCAN is usually too narrow, but the 4f levels that are left out, above all Pr's and Tb's, can really lie inside a wide gap, and make the real one narrower still."], "structure": {"cell": {"a": 16.235, "b": 10.911, "c": 5.29, "beta": 108.41}, "sites": [["Er", "4e", 0, 0.1067, 0.25], ["Er", "4e", 0, 0.6365, 0.25], ["Er", "8f", 0.1671, 0.1164, 0.8778], ["Mo", "8f", 0.1548, 0.3598, 0.4379], ["O", "8f", 0.0718, 0.2348, 0.582], ["O", "8f", 0.0796, 0.4694, 0.4869], ["O", "8f", 0.0913, 0.0189, 0.0789], ["O", "8f", 0.1057, 0.2798, 0.1279], ["O", "8f", 0.2285, 0.2959, 0.7431], ["O", "8f", 0.237, 0.4488, 0.3621]], "relaxed_in": "r²SCAN", "starting_structure": "a measured one from the Crystallography Open Database"}, "values": {"refractive_index_at_long_wavelengths": 2.14, "electronic_permittivity": 4.59, "refractive_index_at_589_nm": 2.21, "refractive_index_at_589_nm_by_polarisation": {"along b": 2.14, "at 5° from c": 2.21, "nearly perpendicular to the bc plane": 2.26}, "birefringence_at_long_wavelengths": 0.107, "birefringence_at_589_nm": 0.122, "abbe_number": 24, "onset_of_direct_absorption_at_1_per_μm_eV": 3.91, "onset_above_band_gap_eV": 0.62, "onset_of_direct_absorption_at_10_per_μm_eV": 4.31, "direct_absorption_at_589_nm_per_μm": 0, "efficiency_of_an_ideal_solar_cell_0.5_μm_thick_by_direct_absorption_percent": 0.4}, "ground_state": {"method": "r²SCAN", "program": "our DFT code", "energy_above_hull_meV_per_atom": 0, "magnetic_order_without_4f_moments": "none"}, "notes_on_the_results": {"notes": ["Every transition is moved up by 1.04 eV, which makes the least direct gap 3.31 eV, as in HSE06. That is also its band gap, to within 0.02 eV.", "The transition across r²SCAN's least direct gap, at the zone-boundary point k = (1, 0, 0), is forbidden or nearly so: its Kane energy 2|p|²/m is under 0.01 eV. The first transition at that point whose mean Kane energy is 1 eV or more lies 2.49 eV higher.", "Direct absorption that is under 1 per μm, but can still matter in a thick piece, begins at the least direct gap of 3.31 eV.", "Some polarisation reaches 1 per μm at 3.88 eV, and at 3.97 eV all of them do, a spread of 0.09 eV. The first polarisation lies at 3° from c and the last at 5° from a, 64° apart. In between, the strongest absorption falls back to 1.2 per μm, at 3.96 eV.", "Up to 10 eV, the mean ε₂, smoothed by 0.1 eV, has peaks of 3.7 at 5.5 eV and 5.7 at 9.4 eV."]}, "run_times": {"this_property": ["Our DFT code, HSE06 single point with band energies (36 atoms, 30 k-points, bands at 5 k-points): 9.0 min on 16 vCPUs (AMD EPYC).", "Our DFT code, r²SCAN single point with independent-particle optics (36 atoms, 45 k-points, 304 bands, k·p interpolation between the k-points): 71 s on 16 vCPUs (AMD EPYC).", "Our DFT code, r²SCAN single point with independent-particle optics (36 atoms, 45 k-points, 1 k-point for the optics, 110 empty bands): 27 s on 16 vCPUs (AMD EPYC).", "Together these used 2.8 vCPU-hours."]}}